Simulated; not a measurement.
{"material": "amorphous Be₀.₈Al₀.₂O₁.₁ on GaN", "family": "amorphous insulators on GaN and silicon carbide", "design": {"channel": "GaN", "host": "Be", "guest": "Al", "share": 0.2, "nitrogen": 0}, "what": "band alignment of amorphous Be₀.₈Al₀.₂O₁.₁ on GaN(0001)", "method": "The line-up is the mean of 10 stacks in r²SCAN, and the insulator's edges are the median of 6 vibrating cells in dielectric-dependent PBE0. All were quenched with the learned potential PET-MAD. The channel's edges are HSE06's, with spin–orbit coupling. The code is our DFT code, but for the channel's lattice and spin–orbit shift and the permittivity, which are VASP's. The interfaces are abrupt, with no interlayer. A stack has a gap if r²SCAN gives it over 0.3 eV at its one k-point. The others are averaged in, and the barriers are unsound if they are the majority. The optical permittivity is from r²SCAN in VASP.", "check_against_measurements": {"summary": "Barriers for holes were compared with 18 photoemission values from three groups, mostly of simple oxides on GaN. A change of insulator within one group's values was 0.63 eV off, against 1.03 eV for predicting no change, but among the metal oxides alone it was hardly better than predicting no change. Barriers for electrons failed the same check (1.6 eV off, no better than no change), and oxynitrides, the interface's own dipole and the other properties are unchecked.", "properties": {"barrier for holes": {"bar": "missed, with an error in a change of 0.63 eV, where 0.5 was allowed and predicting no change gives 1.03", "least_change_taken_as_resolved": "0.65 eV"}}, "failed": {"barrier for electrons": "an error in a change of 1.63 eV, against a bar of 0.50 and 1.60 for predicting no change"}}, "known_limit": "Against 12 measured cases on GaN and SiC, ten of this method's conduction edges were within about 0.8 eV, as often high as low. MgO's was about 3 eV too low, and that of an oxide of Al and Ti 1.5 eV too high. So a change in the barrier for electrons between insulators was no better than predicting none.", "caveats": ["By our own rule, a cell is partly crystallised if its cations' strongest Bragg peak is over half a perfect crystal's. Glassy ones have 0.15 to 0.4 of it, and some lie between.", "The hybrid's gaps of these glasses can miss those of real films by about 2 eV either way. Silica's is 9.9 eV against a measured 8.9 (Afanas'ev and Stesmans, 2000), and MgO's barriers on GaN are 2.3 eV for holes and 0.1 for electrons, against a measured 1.2 and 2.8 (Supardan and colleagues, 2019)."], "percent_of_stacks_with_a_gap": 100.0, "channel_gap_ev": 3.154, "values": {"electron_barrier_ev": 3.024, "hole_barrier_ev": 1.823, "insulator_gap_ev": 8.0, "density_g_cm3": 2.464, "optical_permittivity": 2.612}, "standard_errors_of_sampling": {"electron_barrier_ev": 0.132, "hole_barrier_ev": 0.133, "insulator_gap_ev": 0.06, "density_g_cm3": 0.017, "optical_permittivity": 0.01}, "partly_crystallised_but_counted_with_the_rest": {"stacks": "0 of 10", "cells_of_the_glass": "0 of 6"}, "definitions": "The barrier for holes is the channel's valence edge less the insulator's, and that for electrons is the insulator's conduction edge less the channel's. By our own rule, the glass's valence edge passes over one filled level for every 20 anions, which in oxides usually puts it 0.2 to 0.7 eV under the highest, and with nitrogen can put it further. Its conduction edge passes over up to as many empty levels that are spread over fewer than ten atoms.", "run_times": ["r²SCAN and HSE06 on the channel's crystal in our DFT code (4 atoms): 11 s on 16 vCPUs (Intel Xeon).", "melt, quench and vibrations of the glass with PET-MAD, 6 runs (147 atoms): 2,526 to 6,368 s each on 4 vCPUs (AMD EPYC).", "r²SCAN relaxation of the glass in our DFT code, 6 runs (147 atoms): 114 to 233 s each on 16 vCPUs (AMD EPYC).", "levels of the glass in our DFT code, once with HSE06 and twice with dielectric-dependent PBE0, 6 runs (147 atoms): 139 to 283 s each on 16 vCPUs (AMD EPYC, Intel Xeon).", "melt and quench of the insulator on the channel with PET-MAD, 10 runs (324 atoms): 936 to 5,584 s each on 16 vCPUs (AMD EPYC, Intel Xeon).", "r²SCAN relaxation of the stack in our DFT code, 10 runs (414 atoms): 238 to 607 s each on 16 vCPUs (AMD EPYC, Intel Xeon)."]}